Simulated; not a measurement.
{"formula": "La4SnAsS2", "space_group": "P2/m", "property": "plasma frequency and Fermi velocity", "method": {"name": "r²SCAN+rVV10", "program": "The DFT code and BoltzTraP2 26.3.1", "known_error": "In our tests on 28 metals, its plasma frequencies missed the measured ones by 13% in the median and were mostly too high, most of all in the magnets Fe and FeSn, at 1.7 and 2.6 times the measured."}, "notes": ["BoltzTraP2 interpolated the bands from 660 irreducible k-points. The sums over the Fermi surface are at 300 K, without spin–orbit coupling. The plasma frequency is Drude's, unscreened. All electrons are taken to have one mean free path λ, which isn't calculated. Correlations that make electrons heavier are left out."], "values": {"plasma_frequency_eV": 3.05, "rms_fermi_velocity_1e5_m_per_s": 5.67, "resistivity_times_mean_free_path_1e-16_ohm_m2": 30.2, "lowest_plasma_frequency_eV": 2.99, "highest_plasma_frequency_eV": 3.12, "resistivity_times_mean_free_path_along_best_axis_1e-16_ohm_m2": 30.0, "resistivity_times_mean_free_path_along_worst_axis_1e-16_ohm_m2": 30.7}, "structure": {"cell": {"a": 7.461, "b": 4.356, "c": 7.559, "beta": 109.79}, "sites": [["La", "2m", 0.2547, 0, 0.7456], ["La", "2n", 0.2612, 0.5, 0.2602], ["Sn", "1a", 0, 0, 0], ["As", "1f", 0, 0.5, 0.5], ["S", "1e", 0.5, 0.5, 0], ["S", "1g", 0.5, 0, 0.5]], "relaxed_in": "r²SCAN+rVV10", "starting_structure": "a calculated one from the Alexandria database"}, "ground_state": {"method": "r²SCAN+rVV10", "program": "dft", "energy_above_hull_meV_per_atom": 55, "magnetic_order": "none"}, "notes_on_the_results": {"notes": ["The plasma frequency is 3.12 eV at 13° from a, 3.05 at 13° from the normal to the ab plane and 2.99 along b, with a root mean square of 3.05. On their own k-mesh, these sums have 0.32 states per eV and atom at the Fermi level.", "The resistivity times λ is 30.7 × 10⁻¹⁶ Ω m² at 6° from [10−1] and 30.0 across that direction, with a harmonic mean of 30.2."]}, "run_times": {"this_property": ["r²SCAN+rVV10 single point with band energies, 5 runs (8 atoms, 210 k-points): from 12 s (bands at 320 k-points) to 22 s (bands at 660 k-points) on 16 vCPUs (AMD EPYC), summing to 84 s.", "BoltzTraP2, band interpolation and Boltzmann transport, 3 runs (8 atoms, 3 bands): from 3 s (100 irreducible k-points) to 4 s (660 irreducible k-points) on 4 vCPUs (AMD EPYC), summing to 11 s.", "Together these used 23 vCPU-minutes."]}}